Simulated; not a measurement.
{"material": "amorphous SiO₂/largely crystalline HfO₂ with an oxide layer of 75% Sr and 25% Y", "family": "dipole layers between amorphous silica and largely crystalline hafnia", "design": {"dopant": "Y", "codopant": "Sr", "share": 75}, "added_cations_1e14_per_cm2": {"Sr": 5.44, "Y": 1.81}, "method": "Learned potentials made this structure. NEP89 quenched the two films, and PET-MAD relaxed them, and then, with every mass set to 25 u, melted the middle of the stack at 5000 K, held it at 3200 K for 4.5 ps, cooled it to 1400 K in 9 ps and then to 100 K, and relaxed it. r²SCAN at 500 eV (PAW, Γ point, dipole correction) then relaxed it for up to 12 steps, towards 0.12 eV/Å. Atoms tagged 0 stayed where the potentials put them, and those tagged 2 moved as one body. The undoped stacks' and crystalline oxides' values were calculated beforehand in the DFT code, with the same PAW files. A threshold shift is the vacuum step of a blank, which is the same stack with a layer of HfO₂, less this stack's.", "check_against_measurements": "This method missed its check: for six elements, differences between mean shifts were 0.32 V off, where 0.25 was allowed and predicting no change gives 0.44. That supports a large change's direction, and not its size. The other quantities are unchecked. Measured with Sr alone, in other stacks: the most negative of five caps of unknown dose (Kirsch et al., Applied Physics Letters, 2008), whose shifts were 0.25 to 0.6 V in size (Sivasubramani et al., VLSI Symposium 2007). Measured with Y alone, in other stacks: −0.14 V for 0.1 nm of its oxide, and −0.22 V for 0.7 nm (Zheng et al., IEEE Transactions on Electron Devices, 2022).", "limits": "There is no silicon channel, gate metal or fixed charge, and the layer was put at the interface by hand. The potentials have no explicit long-range electrostatics. PET-MAD's energies favour large dipoles more than r²SCAN's do, so it probably exaggerates differences between layers. The slab's free faces can set its gap. The melt's height is fixed by an assumed volume for each oxide, which the added thickness mostly repeats.", "note": "This is one small glass. Its step scatters from glass to glass by 0.6 to 1.2 V, depending on the layer, so only the mean of many is a prediction. A state's shares are as the DFT code divides it among the atoms, and another division would give other shares.", "zero_of_the_shifts": "The blank only adds HfO₂ to HfO₂, which should shift nothing, yet its vacuum step lies 0.26 ± 0.05 V from that of the stack with no layer, for an unknown cause. So the zero of these shifts is unsure by about that much, and those from the blank were mostly more negative than the measured ones.", "threshold_shift_of_all_cells_V": {"mean": -1.021, "standard_error": 0.069, "cells": 126, "mean_from_the_stack_with_no_layer": -0.76}, "r2SCAN": {"vacuum_step_hafnia_less_silica_eV": -0.355, "slab_gap_eV": 3.977, "highest_filled_state_shares": {"O": 0.94, "Si": 0.01, "Hf": 0.02, "Y": 0.02, "Sr": 0.01}, "lowest_empty_state_shares": {"O": 0.41, "Si": 0.0, "Hf": 0.58, "Y": 0.0, "Sr": 0.01}, "threshold_shift_V": -1.041, "largest_force_left_eV_per_angstrom": 1.02, "dopants": {"Sr": {"effective_coordination_number": 5.2, "oxygen_bond_angstrom": 2.524, "share_of_its_oxygens_on_Si": 0.52, "share_of_its_oxygens_on_Hf": 0.62}, "Y": {"effective_coordination_number": 5.33, "oxygen_bond_angstrom": 2.29, "share_of_its_oxygens_on_Si": 0.62, "share_of_its_oxygens_on_Hf": 0.62}}, "Si_O_Si_bridges": 40, "oxygens_on_one_Si": 16, "O_O_bonds": 0}, "structure_from_the_learned_potentials": {"cell_angstrom": [10.5, 10.5, 29.0], "elements": "O O Si O Si O O O O O Si Si O O O O O O O Si O O Si O O O O O Si O O O O Si O Si O Si O O Si O O O Si O O O Si O Si Si Si Si Si O O O O O O O O O Si Si Si Si O Si O Si O O O Hf O O O O O O O Hf Hf O O O O O Hf Hf O O O O O O Hf Hf O O Hf O Hf O O Hf Hf O Hf Hf O O Hf O Hf O O Hf O O O O O O Hf O Hf O O Hf O O O Hf O Hf Hf O O Hf Hf O O Y O O O Sr O Sr Sr O Sr Y O O Sr Sr O", "tags": "11101100100001111100010011001010101110101001101101000000001100000111111121221212111222211121221111211111122112211222122221212222112211121122211211111111111111111", "positions_angstrom": [[1.821, 3.769, 12.092], [10.09, 3.875, 9.062], [1.392, 0.704, 9.32], [2.556, 7.418, 8.688], [8.818, 2.505, 15.922], [6.568, 5.698, 14.774], [2.048, 0.667, 7.862], [3.734, 3.728, 5.928], [1.383, 9.618, 9.83], [0.396, 8.59, 7.644], [4.088, 7.032, 8.338], [5.14, 9.681, 6.809], [4.251, 5.845, 7.251], [6.436, 1.124, 11.328], [8.784, 0.108, 12.187], [3.873, 1.443, 12.9], [0.196, 7.375, 9.947], [0.135, 5.649, 11.884], [7.866, 5.01, 7.539], [4.957, 4.532, 6.612], [5.914, 10.472, 8.011], [10.387, 1.226, 8.888], [1.022, 4.642, 8.502], [4.654, 8.32, 7.548], [4.583, 8.373, 11.973], [6.381, 8.72, 10.092], [7.579, 8.41, 7.84], [7.849, 2.363, 8.278], [3.041, 4.69, 16.055], [9.134, 9.117, 5.767], [8.659, 3.844, 14.815], [1.551, 3.405, 7.59], [6.888, 4.284, 9.954], [1.189, 8.236, 8.992], [6.268, 3.02, 14.544], [9.817, 6.904, 11.219], [7.969, 9.218, 14.276], [7.139, 3.821, 8.358], [2.269, 4.895, 17.486], [9.204, 5.132, 5.396], [1.718, 5.259, 11.489], [6.347, 9.361, 5.734], [3.873, 10.435, 6.136], [1.849, 5.051, 9.805], [9.207, 9.389, 13.254], [7.524, 7.031, 5.653], [6.172, 6.403, 11.693], [8.836, 2.188, 10.688], [2.306, 0.413, 6.278], [2.177, 1.458, 10.454], [7.704, 5.474, 5.99], [7.001, 9.549, 8.834], [0.225, 5.644, 5.784], [2.143, 3.384, 6.048], [7.676, 8.526, 6.214], [5.615, 3.677, 7.829], [6.231, 4.824, 5.584], [2.024, 1.841, 5.544], [4.821, 6.699, 9.696], [7.586, 4.42, 12.56], [0.423, 7.21, 5.328], [0.58, 5.734, 7.377], [1.295, 9.807, 5.612], [1.266, 4.502, 5.219], [0.193, 8.676, 6.052], [5.451, 7.659, 10.857], [7.274, 5.282, 11.206], [9.353, 2.417, 9.139], [8.482, 6.182, 10.657], [7.127, 4.32, 14.182], [8.108, 10.453, 9.575], [7.937, 0.8, 10.977], [9.298, 6.843, 21.946], [3.402, 2.942, 19.488], [7.548, 9.596, 23.72], [5.801, 8.307, 23.34], [6.78, 10.106, 18.119], [2.303, 4.323, 21.757], [4.345, 8.448, 17.385], [4.052, 1.913, 23.779], [0.5, 5.519, 20.094], [9.016, 8.172, 19.418], [0.733, 3.032, 19.393], [9.305, 3.064, 23.344], [0.55, 0.479, 22.246], [5.806, 4.315, 21.76], [0.554, 1.913, 23.773], [1.246, 1.879, 13.978], [1.96, 4.705, 14.833], [2.776, 10.203, 15.07], [9.299, 8.308, 23.339], [2.293, 4.516, 19.503], [4.046, 9.597, 23.714], [7.55, 7.155, 23.767], [4.043, 0.329, 20.075], [3.985, 5.637, 20.072], [7.734, 0.567, 20.208], [10.308, 2.721, 16.478], [7.55, 5.724, 22.24], [8.032, 6.872, 18.431], [5.882, 0.384, 15.673], [5.159, 8.22, 14.814], [5.758, 4.678, 19.43], [9.224, 5.303, 18.001], [5.56, 7.104, 16.309], [4.047, 7.157, 23.766], [4.05, 4.352, 23.712], [2.262, 1.276, 19.353], [9.601, 4.218, 19.652], [0.546, 9.598, 23.711], [4.049, 5.726, 22.24], [5.657, 2.684, 16.451], [7.668, 5.384, 20.053], [7.554, 1.911, 23.781], [4.051, 0.479, 22.252], [0.552, 4.354, 23.708], [7.708, 9.986, 16.258], [5.804, 9.566, 21.762], [2.301, 6.846, 21.942], [5.805, 3.061, 23.347], [2.303, 1.593, 21.958], [5.412, 4.356, 17.498], [5.8, 6.84, 21.95], [4.332, 4.288, 12.87], [2.298, 9.569, 21.756], [9.302, 4.318, 21.757], [2.303, 3.065, 23.342], [5.803, 1.59, 21.965], [2.974, 3.005, 13.692], [6.496, 2.851, 19.461], [9.301, 1.594, 21.96], [7.552, 0.476, 22.253], [0.535, 0.36, 20.05], [9.436, 8.068, 12.258], [4.754, 1.354, 17.684], [2.299, 8.309, 23.336], [8.78, 1.078, 15.168], [5.908, 1.0, 19.336], [0.549, 5.728, 22.235], [7.555, 4.352, 23.715], [9.294, 9.569, 21.76], [9.257, 10.093, 19.376], [4.054, 10.203, 16.505], [0.551, 7.158, 23.762], [9.458, 10.247, 17.377], [0.731, 0.614, 15.688], [7.622, 2.565, 16.987], [7.576, 7.839, 16.694], [3.995, 5.943, 15.699], [10.076, 2.986, 12.697], [2.257, 0.477, 17.582], [4.559, 8.224, 19.777], [5.719, 10.266, 13.313], [0.109, 9.713, 13.954], [2.154, 10.266, 12.591], [4.36, 6.385, 13.384], [6.048, 6.664, 18.545], [2.64, 6.423, 12.023], [10.497, 5.093, 16.016], [4.47, 2.577, 10.881], [3.7, 3.202, 15.736]]}, "structure_after_r2SCAN": {"cell_angstrom": [10.5, 10.5, 29.0], "elements": "O O Si O Si O O O O O Si Si O O O O O O O Si O O Si O O O O O Si O O O O Si O Si O Si O O Si O O O Si O O O Si O Si Si Si Si Si O O O O O O O O O Si Si Si Si O Si O Si O O O Hf O O O O O O O Hf Hf O O O O O Hf Hf O O O O O O Hf Hf O O Hf O Hf O O Hf Hf O Hf Hf O O Hf O Hf O O Hf O O O O O O Hf O Hf O O Hf O O O Hf O Hf Hf O O Hf Hf O O Y O O O Sr O Sr Sr O Sr Y O O Sr Sr O", "tags": "11101100100001111100010011001010101110101001101101000000001100000111111121221212111222211121221111211111122112211222122221212222112211121122211211111111111111111", "positions_angstrom": [[1.854, 3.676, 12.047], [10.089, 3.886, 9.042], [1.384, 0.702, 9.313], [2.556, 7.418, 8.688], [8.943, 2.438, 15.75], [6.572, 5.724, 14.499], [2.048, 0.667, 7.862], [3.734, 3.728, 5.928], [1.364, 9.614, 9.828], [0.396, 8.59, 7.644], [4.088, 7.032, 8.338], [5.14, 9.681, 6.809], [4.251, 5.845, 7.251], [6.55, 1.045, 11.284], [8.99, 0.061, 12.073], [3.982, 1.348, 12.715], [0.24, 7.308, 9.898], [0.187, 5.569, 11.837], [7.866, 5.01, 7.539], [4.957, 4.532, 6.612], [5.914, 10.472, 8.011], [10.393, 1.234, 8.848], [1.022, 4.642, 8.502], [4.654, 8.32, 7.548], [4.682, 8.274, 12.081], [6.361, 8.754, 10.102], [7.579, 8.41, 7.84], [7.849, 2.363, 8.278], [3.171, 4.698, 15.833], [9.134, 9.117, 5.767], [8.75, 3.836, 14.69], [1.551, 3.405, 7.59], [6.89, 4.248, 9.93], [1.189, 8.236, 8.992], [6.346, 3.049, 14.475], [9.876, 6.809, 11.157], [8.05, 9.122, 14.082], [7.139, 3.821, 8.358], [2.383, 4.874, 17.251], [9.204, 5.132, 5.396], [1.765, 5.167, 11.459], [6.347, 9.361, 5.734], [3.873, 10.435, 6.136], [1.894, 5.005, 9.777], [9.334, 9.312, 13.14], [7.524, 7.031, 5.653], [6.269, 6.368, 11.614], [8.882, 2.172, 10.66], [2.306, 0.413, 6.278], [2.205, 1.448, 10.42], [7.704, 5.474, 5.99], [7.001, 9.549, 8.834], [0.225, 5.644, 5.784], [2.143, 3.384, 6.048], [7.676, 8.526, 6.214], [5.615, 3.677, 7.829], [6.231, 4.824, 5.584], [2.024, 1.841, 5.544], [4.827, 6.726, 9.699], [7.688, 4.358, 12.459], [0.423, 7.21, 5.328], [0.58, 5.734, 7.377], [1.295, 9.807, 5.612], [1.266, 4.502, 5.219], [0.193, 8.676, 6.052], [5.498, 7.639, 10.873], [7.352, 5.237, 11.148], [9.364, 2.427, 9.115], [8.552, 6.114, 10.55], [7.225, 4.319, 14.082], [8.169, 10.412, 9.518], [8.052, 0.748, 10.929], [9.39, 6.579, 21.667], [3.497, 2.792, 19.165], [7.64, 9.331, 23.44], [5.893, 8.042, 23.06], [6.35, 9.729, 17.742], [2.394, 4.059, 21.477], [4.116, 8.094, 17.326], [4.144, 1.649, 23.499], [0.591, 5.292, 19.838], [9.353, 7.942, 19.116], [0.842, 2.809, 19.104], [9.396, 2.8, 23.065], [0.642, 0.215, 21.966], [5.898, 4.051, 21.48], [0.646, 1.649, 23.494], [1.434, 1.698, 13.846], [2.115, 4.658, 14.594], [3.085, 10.065, 14.914], [9.391, 8.043, 23.059], [2.384, 4.34, 19.227], [4.137, 9.333, 23.434], [7.641, 6.891, 23.487], [4.064, 0.11, 19.823], [4.066, 5.428, 19.806], [7.756, 0.263, 19.843], [10.472, 2.663, 16.202], [7.642, 5.46, 21.96], [8.217, 6.669, 18.28], [6.122, 0.625, 15.497], [5.73, 8.665, 15.365], [5.85, 4.533, 19.166], [9.388, 5.122, 17.763], [5.635, 6.943, 16.484], [4.139, 6.893, 23.486], [4.142, 4.088, 23.432], [2.325, 1.139, 19.065], [9.721, 3.978, 19.36], [0.637, 9.334, 23.431], [4.14, 5.462, 21.96], [5.802, 2.597, 16.381], [7.78, 5.08, 19.777], [7.646, 1.647, 23.501], [4.142, 0.215, 21.972], [0.644, 4.09, 23.428], [7.601, 9.75, 16.018], [5.896, 9.301, 21.482], [2.392, 6.581, 21.662], [5.896, 2.797, 23.067], [2.395, 1.329, 21.678], [5.648, 4.565, 17.17], [5.892, 6.575, 21.67], [4.432, 4.11, 12.58], [2.389, 9.305, 21.476], [9.394, 4.054, 21.477], [2.395, 2.801, 23.063], [5.895, 1.326, 21.685], [3.08, 2.868, 13.569], [6.321, 2.628, 18.955], [9.392, 1.33, 21.681], [7.643, 0.212, 21.973], [0.655, 0.155, 19.83], [9.504, 7.978, 12.177], [4.691, 1.204, 17.429], [2.391, 8.045, 23.056], [8.885, 1.014, 14.991], [5.87, 0.714, 19.049], [0.641, 5.464, 21.955], [7.646, 4.087, 23.435], [9.386, 9.304, 21.48], [9.424, 9.874, 19.188], [4.379, 9.896, 16.334], [0.642, 6.894, 23.482], [9.283, 10.104, 17.217], [0.838, 0.497, 15.566], [7.801, 2.584, 16.865], [7.77, 7.516, 16.566], [4.072, 6.008, 15.459], [10.155, 2.798, 12.711], [2.149, 0.302, 17.375], [4.374, 8.017, 19.636], [5.791, 10.308, 13.246], [0.235, 9.564, 13.87], [2.304, 10.116, 12.53], [4.472, 6.081, 13.226], [6.184, 6.674, 18.52], [2.707, 6.326, 11.959], [10.62, 5.122, 15.76], [4.561, 2.461, 10.719], [3.874, 3.228, 15.57]]}, "run_times": ["melt and quench of 2 cells with the learned potential PET-MAD, 64 runs (161 atoms): 2,506 to 7,075 s each on 4 vCPUs (AMD EPYC, Intel Xeon).", "r²SCAN relaxation, 128 runs (161 atoms): 135 to 1,122 s each on 16 vCPUs (AMD EPYC, Intel Xeon).", "HSE06 single point, 4 runs (161 atoms): 545 to 1,214 s each on 16 vCPUs (AMD EPYC, Intel Xeon)."]}